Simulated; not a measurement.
{"formula": "BaMnS2", "space_group": "Cmcm", "property": "lattice thermal conductivity", "of": {"temperature_K": 300}, "method": {"name": "the phonons' Boltzmann equation with three-phonon, four-phonon and isotope scattering but none by spins, and wave-like tunnelling between branches, on forces from r²SCAN+rVV10", "program": "The DFT code, phono3py 4.13 and FourPhonon 1.3, with our own scripts for the force constants", "known_error": "In our test of r²SCAN near 300 K on 7 crystals with such strongly damped phonons, it was typically a factor of 1.4 from the measured value, and mostly too low. None of those was a metal or a magnet, or held hydrogen."}, "notes": ["The crystal is taken as perfectly ordered, and any mixing of its elements on one kind of site, as in a solid solution, would usually lower the conductivity, and greatly if their masses differ widely.", "The conductivity is a mean over directions, for the perfect lattice as it is at 0 K, whether or not that survives to this temperature.", "The strongest bonds set the cubic forces' share, which says little of a loosely held atom.", "The carriers' medians are weighted by the heat that each mode carries, and that of the free path needn't be the product of the other two. These medians follow whichever modes still carry the heat, so more scattering can raise them.", "Branches are counted from the lowest at each wavevector.", "The phonons' mesh has 1,350 wavevectors, and a listed mode's share of the heat is that of all its equivalent wavevectors together. The modes nearest Γ also stand for the longer waves that the mesh misses, so their shares, and those of the lowest frequencies, depend on the mesh. The four-phonon rates are sampled at random, so the lifetime and share of a mode that is scattered mostly that way can be far off.", "Tunnelling between branches is in the conductivity, and is left out of the shares of the heat and of the medians.", "The grains' walls are taken to scatter every phonon. The values by axis within one grain have the bulk crystal's tunnelling.", "An element's sites are numbered in the order in which the structure lists them.", "The heat capacity and the diffusivity too are the vibrations' alone.", "Wavevectors q are in the reciprocal axes of the conventional cell. After ≡ comes the shortest equivalent one.", "The remaining notes are on the crystal's structure and ground state.", "A non-collinear magnetic order, of which none was calculated, may be lower.", "Without a U, the gap in r²SCAN+rVV10 of a compound with moments on an open d shell can be several times too narrow.", "r²SCAN+rVV10 can choose the wrong magnetic order, or give one to a crystal that really has none."], "caution": "Some of these results are doubtful; see the notes after them.", "structure": {"cell": {"a": 4.102, "b": 13.968, "c": 6.96}, "sites": [["Ba", "4c", 0, 0.3761, 0.25], ["Mn", "4c", 0, 0.1127, 0.25], ["S", "4a", 0, 0, 0], ["S", "4c", 0, 0.701, 0.25]], "relaxed_in": "r²SCAN+rVV10", "starting_structure": "a calculated one from the Materials Project"}, "values": {"conductivity_W_per_m_K": 1.6, "conductivity_by_axis_W_per_m_K": {"a": 2.1, "b": 1.4, "c": 1.2}, "isotopically_pure_conductivity_W_per_m_K": 1.6, "conductivity_in_100_nm_grains_W_per_m_K": 1.2, "conductivity_by_axis_within_one_100_nm_grain_W_per_m_K": {"a": 1.7, "b": 1.0, "c": 1.0}, "frequency_below_which_heat_is_carried_in_100_nm_grains_cm-1": {"50%": 72, "90%": 187}, "percent_of_heat_by_the_lowest_three_branches_in_100_nm_grains": 45, "lattice_thermal_diffusivity_mm2_per_s": 1.0, "isochoric_heat_capacity_MJ_per_m3_K": 1.55, "heat_carriers": {"median_free_path_nm": 8.2, "median_speed_km_per_s": 2.1, "median_lifetime_ps": 4.1, "percent_of_heat_capacity_that_carries_half_the_heat": 1.5}, "frequency_below_which_heat_is_carried_cm-1": {"50%": 54, "90%": 177}, "percent_of_heat_by_frequency_cm-1": {"0 to 50": 48, "50 to 100": 26, "100 to 150": 14, "150 to 200": 6, "200 to 250": 1, "250 to 300": 1, "over 300": 4}, "percent_of_heat_by_branch": {"1": 12, "2": 34, "3": 9, "4": 7, "5": 4, "6": 3, "7 to 24": 31}, "modes_that_carry_the_most_heat": [{"branch": 2, "at": "q = (1/15, 1/5, 0)", "equivalent_wavevectors": 4, "frequency_cm-1": 17, "speed_km_per_s": 2.3, "lifetime_ps": 210, "percent_of_heat": 7.9}, {"branch": 1, "at": "q = (1/15, 1/5, 1/9)", "equivalent_wavevectors": 8, "frequency_cm-1": 20, "speed_km_per_s": 2.2, "lifetime_ps": 37, "percent_of_heat": 2.2}, {"branch": 2, "at": "q = (0, 0, 1/9)", "equivalent_wavevectors": 2, "frequency_cm-1": 13, "speed_km_per_s": 2.5, "lifetime_ps": 72, "percent_of_heat": 1.8}, {"branch": 2, "at": "q = (0, 1/5, 0)", "equivalent_wavevectors": 2, "frequency_cm-1": 16, "speed_km_per_s": 3.2, "lifetime_ps": 47, "percent_of_heat": 1.7}, {"branch": 2, "at": "q = (1/15, 2/5, 0)", "equivalent_wavevectors": 4, "frequency_cm-1": 28, "speed_km_per_s": 2.9, "lifetime_ps": 39, "percent_of_heat": 1.7}, {"branch": 2, "at": "q = (1/15, 2/5, 1/9)", "equivalent_wavevectors": 8, "frequency_cm-1": 30, "speed_km_per_s": 2.8, "lifetime_ps": 20, "percent_of_heat": 1.6}, {"branch": 2, "at": "q = (0, 1/5, 1/9)", "equivalent_wavevectors": 4, "frequency_cm-1": 20, "speed_km_per_s": 2.9, "lifetime_ps": 26, "percent_of_heat": 1.4}, {"branch": 2, "at": "q = (1/15, 0, 0)", "equivalent_wavevectors": 2, "frequency_cm-1": 17, "speed_km_per_s": 3.1, "lifetime_ps": 35, "percent_of_heat": 1.4}], "heat_capacity_weighted_anharmonic_linewidth_percent_of_frequency": 4.4, "cubic_forces_at_classical_thermal_displacements_percent_of_harmonic": 20, "four_phonon_percent_of_heat_carrying_phonons_scattering": 22, "tunnelling_percent_of_conductivity": 8}, "ground_state": {"method": "r²SCAN+rVV10", "program": "dft", "energy_above_hull_meV_per_atom": 0, "magnetic_order": "antiferromagnetic"}, "notes_on_the_results": {"notes": ["The force constants were fitted to the forces in 34 randomly displaced supercells, without the long-range forces of Born charges, which couldn't be calculated.", "The forces are those of the antiferromagnetic state that was calculated, at 0 K. Its spins then have less symmetry than the crystal, so the fit averages the force constants over their domains, and misses the harmonic forces by 1.2%. Heat that the spins carry is left out, and so is their scattering of phonons. That scattering would lower the lattice's part, above all where the spins are disordered. In our test at 300 K, MnF₂, MnO and MnTe, and NiO and Fe₂O₃ with a U, came out at 0.7 to 1.4 times their measured conductivities, but Cr₂O₃ at 3.4 times.", "The conductivity would be 49% higher without four-phonon scattering, and 1% lower in the relaxation-time approximation. The rise without four-phonon scattering is more than those collisions' share suggests, partly since it rests on modes with little other scattering, which are sampled coarsely.", "Our own correction for the longest sound waves, which phono3py's mesh samples poorly, gives 9% of the conductivity.", "Tunnelling isn't calculated again for the mean values without four-phonon scattering, with one isotope of each element and in grains, but is held at 0.12 W/(m K).", "By the fitted force constants, the lowest optical mode at Γ is 30 cm⁻¹, moving the atoms mostly along c, with 65% of its kinetic energy on S (54% on S2 and 11% on S1) and 27% on Ba; and the lowest mode of the waves that double the cell, at the zone-boundary point q = (1, 0, 0) ≡ (0, 1, 0), is 10 cm⁻¹, moving the atoms mostly along c, with 78% of its kinetic energy on Ba and 14% on S (13% on S1). Under 40 cm⁻¹ the fit can be off by tens of cm⁻¹, and can hide a weak instability.", "At 300 K its phonons are strongly damped. Heat then also shifts their frequencies, which is left out, and can change the value by a third or more.", "In its harmonic spectrum, by frozen waves, a mode at Γ or on the zone's boundary is too soft, beside the calculation's noise, to be sure of its frequency or that it's real.", "The remaining notes are on the crystal's structure and ground state.", "The crystal's relaxation began in space group Pnma with 16 atoms in the primitive cell, and ended within 0.03 Å of the higher symmetry of space group Cmcm."]}, "run_times": {"this_property": ["Drawing of randomly displaced supercells: 2 s on 4 vCPUs (AMD EPYC).", "r²SCAN+rVV10 single point, 38 runs (spin-polarised): from 24 s (96 atoms, 2 k-points) to 5.9 min (160 atoms, 2×2×2 k-mesh) on 16 vCPUs (AMD EPYC), summing to 51 min.", "PBEsol+U single point, 2 runs (32 atoms, spin-polarised): 16 s (18 k-points) and 21 s (48 k-points) on 16 vCPUs (AMD EPYC).", "PBEsol+U relaxation (32 atoms, 18 k-points, spin-polarised, 9 steps): 40 s on 16 vCPUs (AMD EPYC).", "PBEsol+U single point with band energies, 2 runs (32 atoms, 48 k-points, spin-polarised): 25 s (bands at 5 k-points) and 52 s (bands at 46 k-points) on 16 vCPUs (AMD EPYC).", "PBEsol+U DFPT permittivity and Born charges with their ground state (32 atoms, 24 k-points, 48-point k-mesh for the field's response in a reduced basis, spin-polarised): 9.9 min on 32 vCPUs (AMD EPYC).", "phono3py and FourPhonon, phonon Boltzmann transport with three-phonon scattering and randomly sampled four-phonon processes, after a fit of force constants to given forces (8 atoms, 1,350 three-phonon q-points): 4.0 min on 16 vCPUs (AMD EPYC).", "Together these used 21 vCPU-hours."]}}